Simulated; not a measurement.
{"formula": "Nd5Ga3", "space_group": "I4/mcm", "property": "magnetic ground state among collinear orders", "method": {"name": "r²SCAN", "program": "our DFT code", "known_error": "On metals with no moment on V to Ni or in an f shell in our tests, it told rightly whether a magnet has a net moment or is an antiferromagnet in 4 of 7, gave moments to 7 of 18 that have no magnetic order, and made weak magnets' moments several times too large. Its competing phases and elements may have used one too. Put on one zero, their energies agreed within 0.13 meV per atom in nine of ten, but about one magnetic run in fifty ended in another state."}, "notes": ["The moments are spins alone, and a site's is that within a sphere whose radius is about 0.4 of its atom's shortest bond.", "A label such as Nd2 counts that element's sites, in the structure's order.", "The polarisation is averaged over about 0.1 eV.", "Nd is calculated as trivalent, with its 4f electrons held in the core, so their moment and levels are left out. Its PAW file is pslibrary's, regenerated with an added f projector that was set by agreement with VASP."], "caution": "Some of these results are doubtful; see the notes after them.", "values": {"magnetic_order_without_4f_moments": "ferromagnetic", "kind_of_order_is_decided_in_this_method": false, "net_moment_without_4f_moments_μB_per_formula_unit": 1.22, "magnetisation_without_4f_moments_T": 0.063, "site_moments_without_4f_moments_μB": {"Nd2": 0.11}, "spin_polarisation_at_fermi_level_percent_without_4f_moments": 6, "list_of_orders": [{"order": "parallel spins", "energy_meV_per_magnetic_atom": 0}, {"order": "no moments", "energy_meV_per_magnetic_atom": 5.0}]}, "structure": {"cell": {"a": 7.877, "c": 14.591}, "sites": [["Nd", "4c", 0, 0, 0], ["Nd", "16l", 0.1747, 0.6747, 0.1486], ["Ga", "4a", 0, 0, 0.25], ["Ga", "8h", 0.3839, 0.8839, 0]], "relaxed_in": "r²SCAN", "starting_structure": "a calculated one from the Materials Project"}, "ground_state": {"method": "r²SCAN", "program": "our DFT code", "energy_above_hull_meV_per_atom": 14}, "notes_on_the_results": {"notes": ["By their coarse meshes of k-points, the list's energies can be several meV off.", "Its only moments lie outside the 4f shells of Nd. The real crystal's order would be set by the 4f moments, which are left out.", "The crystal lies 14 meV per atom above another structure of this formula, one built by analogy with a form of Pr₅Ga₃, in space group P4/ncc.", "The magnetic order is undecided, since the lowest states are too close to rank with confidence. One of them has no moments, and the values are for another. DFT often gives a metal weak moments, outside its 4f shells, that the real one lacks, so this one's may not be real.", "No state is clearly lower than this one, of those found from seven collinear starts. The list's distances and energies, per magnetic atom, are from rougher runs with fewer k-points, on the structure relaxed from parallel spins. With the full k-points, and relaxed only where that promised a gain, the best other state lies 3.7 meV per magnetic atom higher. One rougher run, whose opposed spins are slight within the atomic spheres, ended 1.8 meV per magnetic atom above parallel spins, and isn't counted among the other states. The atoms that count as magnetic here are 4/5 of the Nd."]}}